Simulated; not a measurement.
{"material": "amorphous SiO₂/largely crystalline HfO₂ with an oxide layer of 75% Ga and 25% Mo", "family": "dipole layers between amorphous silica and largely crystalline hafnia", "design": {"dopant": "Mo", "codopant": "Ga", "share": 75}, "added_cations_1e14_per_cm2": {"Ga": 5.44, "Mo": 1.81}, "method": "Learned potentials made this structure. NEP89 quenched the two films, and PET-MAD relaxed them, and then, with every mass set to 25 u, melted the middle of the stack at 5000 K, held it at 3200 K for 4.5 ps, cooled it to 1400 K in 9 ps and then to 100 K, and relaxed it. r²SCAN at 500 eV (PAW, Γ point, dipole correction) then relaxed it for up to 12 steps, towards 0.12 eV/Å. Atoms tagged 0 stayed where the potentials put them, and those tagged 2 moved as one body. The undoped stacks' and crystalline oxides' values were calculated beforehand in the DFT code, with the same PAW files. A threshold shift is the vacuum step of a blank, which is the same stack with a layer of HfO₂, less this stack's.", "check_against_measurements": "This method missed its check: for six elements, differences between mean shifts were 0.32 V off, where 0.25 was allowed and predicting no change gives 0.44. That supports a large change's direction, and not its size. The other quantities are unchecked. No measured shift was compared for Ga. No measured shift was compared for Mo.", "limits": "There is no silicon channel, gate metal or fixed charge, and the layer was put at the interface by hand. The potentials have no explicit long-range electrostatics. PET-MAD's energies favour large dipoles more than r²SCAN's do, so it probably exaggerates differences between layers. The slab's free faces can set its gap. The melt's height is fixed by an assumed volume for each oxide, which the added thickness mostly repeats.", "note": "This is one small glass. Its step scatters from glass to glass by 0.6 to 1.2 V, depending on the layer, so only the mean of many is a prediction. A state's shares are as the DFT code divides it among the atoms, and another division would give other shares.", "zero_of_the_shifts": "The blank only adds HfO₂ to HfO₂, which should shift nothing, yet its vacuum step lies 0.26 ± 0.05 V from that of the stack with no layer, for an unknown cause. So the zero of these shifts is unsure by about that much, and those from the blank were mostly more negative than the measured ones.", "threshold_shift_of_all_cells_V": {"mean": 0.204, "standard_error": 0.068, "cells": 126, "mean_from_the_stack_with_no_layer": 0.467}, "r2SCAN": {"vacuum_step_hafnia_less_silica_eV": -1.948, "slab_gap_eV": 3.169, "highest_filled_state_shares": {"Si": 0.03, "O": 0.95, "Hf": 0.0, "Mo": 0.0, "Ga": 0.02}, "lowest_empty_state_shares": {"Si": 0.0, "O": 0.37, "Hf": 0.04, "Mo": 0.57, "Ga": 0.02}, "threshold_shift_V": 0.096, "largest_force_left_eV_per_angstrom": 0.674, "dopants": {"Ga": {"effective_coordination_number": 3.92, "oxygen_bond_angstrom": 1.853, "share_of_its_oxygens_on_Si": 0.44, "share_of_its_oxygens_on_Hf": 0.33}, "Mo": {"effective_coordination_number": 4.01, "oxygen_bond_angstrom": 1.798, "share_of_its_oxygens_on_Si": 0.11, "share_of_its_oxygens_on_Hf": 0.44}}, "Si_O_Si_bridges": 44, "oxygens_on_one_Si": 8, "O_O_bonds": 0}, "structure_from_the_learned_potentials": {"cell_angstrom": [10.5, 10.5, 29.0], "elements": "Si Si Si O O O O O Si O O O O O O O O O Si O Si O O O Si O O O O O Si O Si O O Si Si O Si Si Si O O O Si O O O Si O O Si O Si Si O O O O O O O O Si O O O Si Si O Si Si Hf O O Hf Hf O Hf O O O O O O Hf O Hf O Hf Hf O O Hf Hf O O O O Hf O O Hf O O O O Hf Hf Hf O Hf O O O O O Hf O O O O O Hf O Hf Hf O Hf O O O Hf O Hf O O O O O Hf O O O O O O Mo Ga Ga Ga O O O O O O O Ga O O O Ga Mo O Ga O", "tags": "10100011001001011011010010101011010110001111011001101101000110010101100012212221222112122222121212221112112111221111212111212122111122222121112111111111111111111111111", "positions_angstrom": [[5.46, 9.379, 10.398], [5.356, 6.507, 5.848], [5.559, 1.488, 9.14], [4.18, 5.397, 5.687], [1.628, 4.806, 5.615], [1.114, 8.47, 7.782], [4.645, 1.918, 10.428], [5.283, 4.26, 12.342], [8.049, 5.33, 6.06], [6.78, 2.412, 8.512], [0.703, 3.479, 9.749], [6.089, 2.103, 5.996], [2.906, 4.525, 7.911], [3.167, 5.923, 13.569], [0.042, 10.028, 5.983], [8.168, 3.24, 11.526], [4.814, 6.83, 11.836], [6.75, 5.894, 5.254], [3.235, 5.531, 9.123], [6.043, 9.44, 11.898], [1.043, 8.726, 6.19], [5.765, 8.007, 9.603], [2.514, 9.02, 5.63], [9.442, 9.755, 8.316], [0.64, 1.901, 9.41], [4.476, 9.098, 7.534], [3.825, 9.421, 10.232], [7.927, 3.803, 6.568], [2.627, 3.099, 11.517], [8.487, 1.21, 6.765], [8.368, 4.94, 11.214], [2.157, 1.376, 9.6], [0.017, 8.71, 8.94], [8.804, 5.666, 12.583], [3.513, 2.834, 5.974], [1.513, 4.177, 10.972], [9.161, 1.843, 11.804], [0.571, 7.324, 5.529], [4.574, 1.642, 6.347], [4.758, 7.742, 8.368], [3.088, 1.679, 10.895], [9.988, 1.414, 10.47], [6.192, 0.073, 9.574], [1.367, 3.634, 15.041], [0.358, 5.767, 5.968], [9.11, 5.048, 9.763], [1.02, 9.209, 10.209], [5.62, 6.753, 7.43], [9.351, 6.058, 8.494], [2.129, 5.51, 10.287], [6.93, 5.549, 10.839], [4.083, 9.208, 5.953], [4.619, 5.094, 9.842], [3.665, 7.266, 12.887], [9.804, 0.37, 7.187], [9.673, 7.418, 9.318], [4.896, 7.964, 5.229], [0.142, 5.61, 7.589], [4.504, 1.344, 7.952], [8.12, 0.639, 12.068], [2.543, 8.215, 12.17], [0.369, 1.413, 7.892], [4.37, 0.25, 5.529], [5.385, 5.428, 11.242], [9.456, 5.36, 5.233], [2.634, 0.393, 11.824], [3.315, 7.041, 8.534], [2.416, 9.423, 11.076], [6.77, 0.09, 12.812], [8.207, 6.273, 7.38], [3.06, 4.377, 6.288], [7.349, 2.369, 6.976], [6.259, 7.521, 18.367], [9.722, 5.153, 23.715], [6.226, 7.96, 23.77], [7.967, 10.142, 19.636], [0.976, 9.111, 23.34], [9.724, 10.403, 23.716], [7.973, 3.861, 23.344], [2.631, 3.724, 19.896], [0.974, 7.641, 21.949], [0.973, 5.117, 21.757], [2.723, 5.154, 23.711], [1.029, 3.582, 17.815], [9.353, 4.505, 15.507], [2.724, 1.278, 22.241], [1.017, 1.047, 18.178], [7.976, 9.11, 23.344], [6.221, 2.711, 23.771], [6.223, 1.274, 22.246], [0.974, 3.861, 23.339], [7.972, 2.39, 21.958], [6.251, 3.744, 19.798], [2.725, 6.528, 22.241], [7.969, 4.882, 19.611], [4.482, 10.367, 21.758], [6.246, 6.252, 20.085], [2.725, 7.964, 23.766], [4.48, 5.118, 21.759], [4.474, 3.861, 23.341], [7.917, 1.084, 18.257], [2.588, 6.252, 20.005], [0.941, 10.127, 19.648], [7.975, 7.64, 21.955], [4.368, 8.81, 17.951], [3.767, 10.314, 15.74], [7.973, 5.114, 21.761], [2.686, 7.572, 18.414], [9.66, 7.595, 18.478], [2.725, 2.288, 18.488], [4.477, 7.642, 21.953], [9.722, 1.275, 22.244], [0.776, 6.103, 17.877], [6.02, 8.106, 16.245], [0.909, 8.652, 18.164], [8.045, 8.78, 18.024], [7.973, 10.365, 21.761], [6.118, 2.238, 18.416], [6.224, 5.151, 23.718], [9.715, 3.705, 19.691], [4.35, 8.197, 14.074], [7.124, 9.949, 14.24], [0.972, 10.367, 21.757], [9.715, 2.166, 18.221], [9.727, 7.963, 23.767], [4.458, 10.139, 19.646], [4.478, 9.111, 23.342], [0.972, 2.39, 21.95], [0.92, 4.85, 19.605], [6.188, 8.969, 19.769], [9.684, 8.964, 19.959], [9.769, 6.262, 20.072], [6.226, 6.525, 22.245], [4.475, 2.392, 21.952], [9.723, 6.526, 22.243], [6.225, 10.401, 23.72], [2.726, 10.404, 23.71], [4.381, 3.501, 18.104], [2.722, 2.714, 23.765], [2.739, 8.995, 19.874], [4.469, 4.89, 19.604], [2.723, 1.023, 20.114], [9.724, 2.713, 23.768], [8.786, 7.429, 15.22], [9.475, 2.044, 16.206], [4.409, 1.032, 18.196], [4.48, 6.337, 18.217], [7.452, 3.644, 15.929], [7.423, 8.488, 15.15], [6.449, 3.003, 12.753], [10.233, 2.744, 14.731], [0.658, 6.141, 14.867], [5.796, 1.361, 12.948], [10.11, 2.106, 13.063], [6.546, 5.067, 15.946], [9.74, 0.974, 20.052], [6.171, 0.981, 20.11], [7.978, 3.601, 17.869], [0.622, 4.891, 16.373], [6.31, 2.334, 16.349], [2.774, 7.713, 16.284], [7.973, 6.297, 18.178], [9.388, 6.019, 14.269], [4.179, 8.694, 15.849], [0.725, 4.64, 12.273], [1.667, 5.012, 13.781], [7.608, 3.235, 14.159]]}, "structure_after_r2SCAN": {"cell_angstrom": [10.5, 10.5, 29.0], "elements": "Si Si Si O O O O O Si O O O O O O O O O Si O Si O O O Si O O O O O Si O Si O O Si Si O Si Si Si O O O Si O O O Si O O Si O Si Si O O O O O O O O Si O O O Si Si O Si Si Hf O O Hf Hf O Hf O O O O O O Hf O Hf O Hf Hf O O Hf Hf O O O O Hf O O Hf O O O O Hf Hf Hf O Hf O O O O O Hf O O O O O Hf O Hf Hf O Hf O O O Hf O Hf O O O O O Hf O O O O O O Mo Ga Ga Ga O O O O O O O Ga O O O Ga Mo O Ga O", "tags": "10100011001001011011010010101011010110001111011001101101000110010101100012212221222112122222121212221112112111221111212111212122111122222121112111111111111111111111111", "positions_angstrom": [[5.418, 9.386, 10.425], [5.356, 6.507, 5.848], [5.539, 1.508, 9.15], [4.18, 5.397, 5.687], [1.628, 4.806, 5.615], [1.114, 8.47, 7.782], [4.602, 1.973, 10.425], [5.189, 4.244, 12.319], [8.049, 5.33, 6.06], [6.78, 2.412, 8.512], [0.684, 3.5, 9.606], [6.089, 2.103, 5.996], [2.906, 4.525, 7.911], [2.757, 5.855, 13.382], [0.042, 10.028, 5.983], [8.071, 3.282, 11.475], [4.595, 6.761, 11.771], [6.75, 5.894, 5.254], [3.219, 5.532, 9.112], [5.999, 9.405, 11.927], [1.043, 8.726, 6.19], [5.732, 8.019, 9.623], [2.514, 9.02, 5.63], [9.442, 9.755, 8.316], [0.613, 1.91, 9.388], [4.476, 9.098, 7.534], [3.79, 9.448, 10.244], [7.927, 3.803, 6.568], [2.505, 3.128, 11.499], [8.487, 1.21, 6.765], [8.289, 5.011, 11.237], [2.126, 1.386, 9.61], [0.017, 8.71, 8.94], [8.627, 5.762, 12.64], [3.513, 2.834, 5.974], [1.413, 4.187, 10.872], [9.045, 1.861, 11.724], [0.571, 7.324, 5.529], [4.574, 1.642, 6.347], [4.758, 7.742, 8.368], [3.041, 1.717, 10.907], [9.92, 1.464, 10.423], [6.151, 0.098, 9.625], [0.78, 3.764, 14.91], [0.358, 5.767, 5.968], [9.047, 5.091, 9.788], [0.959, 9.331, 10.161], [5.62, 6.753, 7.43], [9.351, 6.058, 8.494], [2.094, 5.521, 10.263], [6.842, 5.598, 10.854], [4.083, 9.208, 5.953], [4.595, 5.045, 9.798], [3.356, 7.162, 12.718], [9.804, 0.37, 7.187], [9.696, 7.41, 9.322], [4.896, 7.964, 5.229], [0.142, 5.61, 7.589], [4.504, 1.344, 7.952], [7.981, 0.679, 12.007], [2.313, 8.174, 11.992], [0.369, 1.413, 7.892], [4.37, 0.25, 5.529], [5.294, 5.406, 11.217], [9.456, 5.36, 5.233], [2.592, 0.417, 11.828], [3.315, 7.041, 8.534], [2.349, 9.477, 11.028], [6.691, 0.076, 12.836], [8.207, 6.273, 7.38], [3.06, 4.377, 6.288], [7.349, 2.369, 6.976], [5.387, 7.645, 18.119], [8.923, 5.297, 23.412], [5.426, 8.104, 23.467], [7.205, 10.348, 19.312], [0.177, 9.255, 23.036], [8.925, 10.547, 23.413], [7.174, 4.005, 23.04], [1.87, 3.869, 19.668], [0.175, 7.785, 21.645], [0.173, 5.261, 21.454], [1.924, 5.298, 23.407], [0.28, 3.748, 17.639], [8.817, 4.802, 15.484], [1.925, 1.422, 21.937], [0.235, 1.208, 17.928], [7.177, 9.254, 23.04], [5.422, 2.855, 23.468], [5.424, 1.418, 21.942], [0.174, 4.005, 23.035], [7.172, 2.534, 21.654], [5.489, 3.915, 19.436], [1.926, 6.671, 21.937], [7.212, 5.091, 19.324], [3.683, 10.511, 21.455], [5.409, 6.39, 19.816], [1.926, 8.108, 23.463], [3.68, 5.262, 21.456], [3.675, 4.005, 23.038], [7.13, 1.349, 17.997], [1.843, 6.419, 19.716], [0.148, 10.246, 19.334], [7.176, 7.784, 21.651], [3.652, 8.961, 17.701], [3.463, 10.446, 15.304], [7.174, 5.258, 21.457], [1.916, 7.75, 18.075], [8.928, 7.738, 17.961], [1.933, 2.447, 18.237], [3.678, 7.786, 21.649], [8.923, 1.419, 21.94], [0.151, 6.291, 17.613], [5.419, 8.197, 16.052], [0.168, 8.838, 17.81], [7.388, 9.148, 17.481], [7.174, 10.509, 21.458], [5.296, 2.415, 18.073], [5.424, 5.295, 23.414], [8.948, 3.884, 19.502], [3.982, 8.144, 13.879], [7.092, 9.992, 14.271], [0.173, 10.51, 21.453], [8.963, 2.38, 18.029], [8.928, 8.107, 23.463], [3.688, 10.302, 19.341], [3.679, 9.255, 23.038], [0.173, 2.534, 21.646], [0.16, 5.039, 19.355], [5.493, 9.142, 19.444], [8.857, 9.102, 19.508], [9.014, 6.442, 19.699], [5.426, 6.669, 21.941], [3.676, 2.536, 21.648], [8.924, 6.67, 21.939], [5.425, 10.545, 23.416], [1.926, 10.548, 23.406], [3.563, 3.667, 17.812], [1.923, 2.857, 23.461], [1.953, 9.151, 19.556], [3.674, 5.033, 19.321], [1.96, 1.16, 19.824], [8.925, 2.857, 23.465], [8.487, 7.636, 15.613], [8.808, 2.268, 16.046], [3.622, 1.187, 17.877], [3.701, 6.465, 17.898], [6.942, 3.83, 15.677], [7.152, 8.88, 15.64], [6.335, 2.938, 12.585], [9.633, 2.874, 14.566], [0.253, 6.308, 14.694], [5.674, 1.324, 12.935], [9.96, 2.086, 13.008], [6.134, 5.276, 15.371], [8.948, 1.116, 19.779], [5.36, 1.151, 19.797], [7.341, 3.886, 17.592], [0.09, 5.033, 16.17], [5.641, 2.654, 16.045], [2.122, 7.969, 15.973], [7.135, 6.572, 17.947], [8.925, 6.342, 14.35], [3.649, 8.786, 15.548], [0.417, 4.611, 12.037], [1.16, 5.105, 13.609], [7.49, 3.222, 14.024]]}, "run_times": ["melt and quench of 2 cells with the learned potential PET-MAD, 64 runs (167 atoms): 2,276 to 6,122 s each on 4 vCPUs (AMD EPYC, Intel Xeon).", "r²SCAN relaxation, 128 runs (167 atoms): 87 to 890 s each on 16 vCPUs (AMD EPYC, Intel Xeon).", "HSE06 single point, 4 runs (167 atoms): 673 to 1,024 s each on 16 vCPUs (AMD EPYC, Intel Xeon)."]}